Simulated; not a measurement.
{"formula": "LaGaF", "space_group": "R-3m", "property": "band gap", "method": {"name": "HSE06, without phonons or spin–orbit coupling, but for the values that name the coupling", "program": "dft", "known_error": "In our tests on 27 semiconductors to which it gave under 1 eV, HSE06 missed the measured gap by 0.2 eV on average."}, "notes": ["HSE06's band edges were sought on its k-mesh, at points where the ground state's bands lie at or near their edges, and where its own levels pointed to a narrower gap. So a place that symmetry doesn't fix is usually taken from those bands, and is only rough.", "Coordinates of k are in the reciprocal axes of the conventional cell."], "structure": {"cell": {"a": 4.206, "c": 24.133}, "sites": [["La", "6c", 0, 0, 0.0923], ["Ga", "6c", 0, 0, 0.3476], ["F", "6c", 0, 0, 0.1959]], "relaxed_in": "r²SCAN", "starting_structure": "a calculated one from the Alexandria database"}, "values": {"band_gap_eV": 0.51, "gap_type": "indirect", "valence_top_at": "zone-boundary point k = (0, 0, 1.5)", "conduction_bottom_at": "zone-boundary point k = (0, 0.5, 1)", "least_direct_gap_eV": 1.28, "least_direct_gap_at": "near k = (0.29, 0, 1.47)", "band_gap_with_spin_orbit_eV": 0.51}, "ground_state": {"method": "r²SCAN", "program": "dft", "energy_above_hull_meV_per_atom": 40, "band_gap_eV": 0.42, "magnetic_order": "none"}, "notes_on_the_results": {"notes": ["Spin–orbit coupling doesn't change the gap in r²SCAN on this structure, and so is taken not to change HSE06's."]}, "run_times": {"this_property": ["HSE06 single point with band energies (6 atoms, 196 k-points, bands at 4 k-points): 17 s on 16 vCPUs (AMD EPYC).", "r²SCAN+SOC single point with band energies (6 atoms, 196 k-points, with a search for the band edges over many further k-points): 7 s on 16 vCPUs (AMD EPYC).", "Together these used 6.4 vCPU-minutes.", "Of these, the runs added for a study of the band edges with spin–orbit coupling (methods run: r²SCAN+SOC) used 1.9 vCPU-minutes.", "A calculation may also rest on runs that weren't added for it."]}}